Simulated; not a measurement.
{"title": "Si dissolved in TiAl₃", "series": ["Guests in TiAl₃, on the Al site", "Guests in TiAl₃, on the Ti site", "Si in intermetallic compounds, on a host atom's site"], "method": "Plane-wave PAW DFT in our DFT code, in a neutral periodic cell of the ideal crystal, of fixed size, at 0 K, with no zero-point energy or spin–orbit coupling. The learned potential PET-MAD-S 1.6 proposed starting structures, and gives none of the values. r²SCAN relaxed them with quicker settings: a 2×2×2 k-mesh, a smearing of 0.2 eV, coarser grids, larger cores for a host's late metals, and plane waves that fade out around 390 eV. r²SCAN's energies are single points at those structures, on a 6×6×5 mesh (interpolated from a coarser one) with that cutoff at 390 eV and a search for lower electronic and magnetic states, and are extrapolated from a smearing of 0.1 eV to none. PBEsol, RPBE and optB86b-vdW gave single points on the coarse mesh, with spin only where r²SCAN has moments and with those structures stretched to each one's own lattice, and take r²SCAN's correction for the mesh.", "definitions": "A solution energy is that of putting one guest atom in the crystal, and is positive where that costs energy. The guest comes from diamond-cubic Si. A removed host atom goes to a reservoir at either of two limits. Each is where the host meets that pure element (hexagonal close-packed Ti; face-centred cubic Al) or, if that comes first, where the other element's vacancies cost nothing. Each method has its own limits, which are named as in r²SCAN. These are outer bounds, which ignore antisites, the host's other compounds and any that the guest would form. A relaxation volume is by how much the defect would swell the crystal at a fixed shape (which the bulk modulus also assumes), from the cell's pressure. The strain energy is roughly what that swelling would take off the solution energy, and hasn't been taken off. A route's highest saddle includes the making of any vacancy, and so is its activation energy in equilibrium, along its easiest direction. Routes and sites that aren't listed aren't compared, and may be lower.", "known_errors": "These solution energies haven't been checked against measurements. In compounds, activation energies were on average 51% off the measured ones, and 9 of 10 were too high. That misses our mark for the values. In tests, a final mesh 1.6 times as dense moved 9 solution energies by 0.03 eV on average (0.9% of their size, and 0.06 eV at most). Cells of twice the size moved 15 solution energies by 0.05 eV on average (1.4% of their size, and 0.19 eV at most). VASP in our DFT code's place moved 9 solution energies by 0.01 eV on average (0.3% of their size, and 0.03 eV at most).", "doubts": ["Some of these results are doubtful; see the notes after them."], "host": {"name": "TiAl₃", "structure": "TiAl₃ type", "space_group": "I4/mmm (139)", "r²SCAN lattice constants, Å": [3.825, 3.825, 8.56], "r²SCAN bulk modulus, GPa": 115, "supercell": "108 sites, at least 11.48 Å from their images", "formation energy, eV per atom": {"r²SCAN": -0.43, "PBEsol": -0.4, "RPBE": -0.39, "optB86b-vdW": -0.4}, "r²SCAN mean Bader charges, e": {"Ti": 0.9, "Al": -0.3}, "r²SCAN chemical potentials, in eV from the pure elements'": {"Ti-rich": {"Ti": 0.0, "Al": -0.58}, "Al-rich": {"Ti": -1.74, "Al": 0.0}}}, "sites": {"on the Ti site": {"solution energy, eV": {"against pure Ti": {"r²SCAN": 3.24, "PBEsol": 2.7, "RPBE": 2.76, "optB86b-vdW": 2.81}, "Ti-rich": {"r²SCAN": 3.24, "PBEsol": 2.7, "RPBE": 2.76, "optB86b-vdW": 2.81}, "Al-rich": {"r²SCAN": 1.5, "PBEsol": 1.09, "RPBE": 1.21, "optB86b-vdW": 1.21}}, "agreement": "r²SCAN, PBEsol, RPBE and optB86b-vdW put its value against pure Ti from 2.70 to 3.24 eV, a spread of 17% of r²SCAN's value.", "in r²SCAN": {"guest's nearest atoms' distances, Å": {"Al": [2.69, 2.71, 2.73, 2.74, 2.89, 2.89, 2.9, 2.9, 2.92, 2.92, 2.93, 2.93]}, "guest's Bader charge, e": -1.26, "guest's Bader volume, Å³": 22.5, "guest's moment, μB": 0.0, "relaxation volume, Å³": 1.6, "those distances in the perfect crystal, Å": {"Al": [2.71, 2.71, 2.71, 2.71, 2.87, 2.87, 2.87, 2.87, 2.87, 2.87, 2.87, 2.87]}, "guest's distance from the site, Å": 0.04, "largest move of a host atom, Å": 0.07, "strain energy of the fixed cell, eV": 0.0, "atoms around the guest (x y z from it, Å)": "Al -1.91 -1.90 0.00; Al 1.94 -1.89 0.00; Al -1.90 1.95 0.00; Al 1.93 1.95 0.00; Al 0.02 -1.95 2.13; Al 0.01 -1.95 -2.14; Al -1.96 0.03 2.13; Al -1.96 0.03 -2.13; Al 1.99 0.03 2.13; Al 1.99 0.03 -2.13; Al 0.02 2.01 2.13; Al 0.02 2.01 -2.13"}}, "on the Al site": {"solution energy, eV": {"against pure Al": {"r²SCAN": -0.15, "PBEsol": -0.39, "RPBE": -0.17, "optB86b-vdW": -0.23}, "Ti-rich": {"r²SCAN": -0.73, "PBEsol": -0.93, "RPBE": -0.69, "optB86b-vdW": -0.77}, "Al-rich": {"r²SCAN": -0.15, "PBEsol": -0.39, "RPBE": -0.17, "optB86b-vdW": -0.23}}, "agreement": "r²SCAN, PBEsol, RPBE and optB86b-vdW put its value against pure Al from -0.39 to -0.15 eV, a spread of 160% of r²SCAN's value.", "in r²SCAN": {"guest's nearest atoms' distances, Å": {"Ti": [2.61, 2.61, 2.61, 2.61], "Al": [2.88, 2.88, 2.88, 2.88, 2.89, 2.89, 2.89, 2.89]}, "guest's Bader charge, e": -1.42, "guest's Bader volume, Å³": 21.2, "guest's moment, μB": 0.0, "relaxation volume, Å³": -3.6, "those distances in the perfect crystal, Å": {"Ti": [2.71, 2.71, 2.71, 2.71], "Al": [2.87, 2.87, 2.87, 2.87, 2.87, 2.87, 2.87, 2.87]}, "guest's distance from the site, Å": 0.0, "largest move of a host atom, Å": 0.09, "strain energy of the fixed cell, eV": 0.0, "atoms around the guest (x y z from it, Å)": "Ti -1.85 -1.85 0.00; Ti 1.85 1.85 0.00; Ti 1.85 -1.85 0.00; Ti -1.85 1.85 0.00; Al 0.00 -1.91 -2.16; Al 1.91 0.00 -2.16; Al -1.91 0.00 -2.16; Al 0.00 1.91 -2.16; Al 1.91 0.00 2.17; Al 0.00 1.91 2.17; Al 0.00 -1.91 2.17; Al -1.91 0.00 2.17", "each Wyckoff site's energy over the lowest, with the quicker settings, eV": [["2b", 0.0], ["4d", 0.06]]}}}, "compared": {"Ti-rich": {"lowest of these sites": {"r²SCAN": "Al site", "PBEsol": "Al site", "RPBE": "Al site", "optB86b-vdW": "Al site"}, "each route's highest saddle over the guest on its lowest site, eV": {"by Al vacancies": {"r²SCAN": 2.97, "PBEsol": 2.83, "RPBE": 2.62, "optB86b-vdW": 2.67}}}, "Al-rich": {"lowest of these sites": {"r²SCAN": "Al site", "PBEsol": "Al site", "RPBE": "Al site", "optB86b-vdW": "Al site"}, "each route's highest saddle over the guest on its lowest site, eV": {"by Al vacancies": {"r²SCAN": 3.55, "PBEsol": 3.37, "RPBE": 3.14, "optB86b-vdW": 3.21}}}}, "notes_on_the_results": {"doubts": ["The route by Al vacancies has doubts, which its own record lists."]}, "run_times": ["r²SCAN relaxation of the perfect supercell, in our DFT code (108 atoms): 36 s on 16 vCPUs (AMD EPYC).", "r²SCAN single points at the full cutoff, on the fine mesh with a search for lower electronic states, and on the coarse mesh, in our DFT code, 3 runs (108 atoms): 452 to 631 s each on 16 vCPUs (AMD EPYC).", "single points in PBEsol, RPBE, optB86b-vdW, in our DFT code, 3 runs (108 atoms): 72 to 158 s each on 8 vCPUs (AMD EPYC).", "relaxations of a reference crystal or molecule in each functional, in our DFT code, 8 runs (2 to 8 atoms): 5 to 43 s each on 8 vCPUs (AMD EPYC).", "a search for single sites' forms with the learned potential PET-MAD-S 1.6, which only proposes structures, 2 runs (108 atoms): 67 to 187 s each on 4 vCPUs (AMD EPYC, Intel Xeon).", "r²SCAN relaxations of one site, in our DFT code, 2 runs (108 atoms): 56 to 80 s each on 8 vCPUs (AMD EPYC)."]}